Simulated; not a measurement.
{"formula": "Zr3NiPt2ZnGa2", "space_group": "Amm2", "property": "electric field gradients and quadrupole couplings", "method": {"name": "r²SCAN", "program": "our DFT code", "known_error": "These runs use's own PAW data, which differ from the ground state's."}, "notes": ["The gradients are for atoms at rest. Vzz is the tensor's principal value of largest size. A coupling is the size of eQVzz/h, for the isotope's tabulated quadrupole moment Q (Stone, IAEA, INDC(NDS)-0833, 2021). A site's number counts its element's sites in the structure's order.", "Spin–orbit coupling is left out, which can move the gradients at and beside Pt. In our tests it moved some heavy elements' by next to nothing, and Bi's in Bi₂Se₃ by over half.", "We haven't compared a gradient at Pt with measurement, so the known error doesn't cover it."], "caution": "Some of these results are doubtful; see the notes after them.", "values": {"sites": {"Zr1": {"Vzz_1e21_V_per_m2": 3.56, "asymmetry": 0.51, "isotope": "91Zr", "quadrupole_coupling_size_MHz": 15.2, "highest_NQR_line_MHz": 4.34}, "Zr2": {"Vzz_1e21_V_per_m2": 4.41, "asymmetry": 0.59, "isotope": "91Zr", "quadrupole_coupling_size_MHz": 18.8, "highest_NQR_line_MHz": 5.31}, "Ni": {"Vzz_1e21_V_per_m2": 3.61, "asymmetry": 0.77, "isotope": "61Ni", "quadrupole_coupling_size_MHz": 14.1, "highest_NQR_line_MHz": 7.73}, "Pt": {"Vzz_1e21_V_per_m2": 39.2, "asymmetry": 0.12, "Vzz_axis": "along a"}, "Zn": {"Vzz_1e21_V_per_m2": -1.53, "asymmetry": 0.96, "isotope": "67Zn", "quadrupole_coupling_size_MHz": 4.52, "highest_NQR_line_MHz": 1.2}, "Ga": {"Vzz_1e21_V_per_m2": -2.76, "asymmetry": 0.55, "isotope": "69Ga", "quadrupole_coupling_size_MHz": 11.4, "highest_NQR_line_MHz": 5.99}}}, "structure": {"cell": {"a": 3.438, "b": 12.354, "c": 7.145}, "sites": [["Zr", "2a", 0, 0, 0], ["Zr", "4d", 0, 0.1936, 0.4053], ["Ni", "2a", 0, 0, 0.6074], ["Pt", "4e", 0.5, 0.168, 0.1017], ["Zn", "2b", 0.5, 0, 0.3467], ["Ga", "4e", 0.5, 0.1255, 0.7286]], "relaxed_in": "r²SCAN", "starting_structure": "a calculated one from the Open Quantum Materials Database"}, "ground_state": {"method": "r²SCAN", "program": "our DFT code", "energy_above_hull_meV_per_atom": 8, "magnetic_order": "none"}, "notes_on_the_results": {"notes": ["By Löwdin's projections in our DFT code, Pt's d orbitals hold 8.89 electrons, and dxy + dx²−y² − (dxz + dyz)/2 − dz² is −0.01, with z along the axis of Vzz. These counts move charge from anions to cations, so they compare only between sites with like neighbours, and to about 0.03 electron. A positive imbalance makes Vzz more positive, but uneven p orbitals, which aren't counted, often outweigh it.", "The gradient at Pt is what is left of large parts that cancel.", "The gradient at Ni is less sure than the known error says. In our repeats of gradients over 0.3 × 10²¹ V/m² that passed our other checks, our DFT code's and VASP's sizes differed by over a quarter at 17 of 48 sites of Ni, against 4% of the sites of most other elements.", "At Zr1, Zr2, Ni, Zn and Ga, a coarser mesh of k-points may change the gradient by up to a quarter, or by 0.04 × 10²¹ V/m² where it is small.", "Where the asymmetry is near 1, Vzz's sign and axis say little."]}, "run_times": {"this_property": ["Our DFT code, r²SCAN single point with electric field gradients (9 atoms, 2,880 k-points): 4.2 min on 4 vCPUs (Intel Xeon).", "Our DFT code, r²SCAN single point with electric field gradients on a coarser k-mesh as a check (9 atoms, 1,260 k-points): 2.2 min on 4 vCPUs (Intel Xeon).", "Our DFT code, r²SCAN single point (9 atoms, 600 k-points): 58 s on 4 vCPUs (AMD EPYC).", "Together these used 30 vCPU-minutes."]}}